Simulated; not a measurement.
{"formula": "Ni2Pt3Cu", "space_group": "P4/mmm", "property": "optical response and colour of a metal", "method": {"name": "r²SCAN", "program": "dft", "known_error": "In our tests on 21 metals, its reflectance near 633 nm missed the measured one by 4 percentage points in the median, but by 19 to 28 in copper, TiN and AuAl₂, and in an earlier test by 38 in VN."}, "notes": ["The spectrum is that of independent particles, without local fields or spin–orbit coupling. The free electrons' damping isn't calculated, but taken as 0.1 eV. The transitions between bands are smeared by 0.1 eV, and their lifetimes, which would smooth peaks and dips, are left out.", "A reflectance is a flat surface's at normal incidence, and the colour is that of its mirror reflection in daylight. They and ε are means over polarisations. The film is free-standing and has that mean ε, and the sunlight is AM1.5G. The sphere is far smaller than the wavelength, and a value for a range is a mean over photon energy.", "These are the figures of the magnetic order that is given, and can change much with that order. The plasma energy and colour can be far off if the moments are false.", "The lowest plasmon is taken as the first energy at which ε₁ rises through zero with an ε₂ under 2, or under 5 if that zero is sharp.", "The remaining notes are on the crystal's structure and ground state.", "r²SCAN can give a metal moments that are too large, or that the real one lacks, and can choose the wrong order."], "values": {"unscreened_plasma_energy_of_free_electrons_eV": 6.45, "least_unscreened_plasma_energy_over_polarisations_eV": 5.83, "polarisation_of_plasmon_and_onset": "across c", "lowest_plasmon_eV": null, "interband_onset_eV": null, "reflectance_percent": {"450 nm": 63, "550 nm": 66, "633 nm": 71, "650 nm": 71}, "permittivity_at_633_nm": {"ε1": -16, "ε2": 22}, "interband_ε2": {"0.5 eV": 95, "0.75 eV": 58, "1 eV": 46, "1.25 eV": 36, "1.5 eV": 29, "2 eV": 20, "3 eV": 12, "5 eV": 4.9}, "plasmonic_quality_−ε1/ε2_at_633_nm": 0.7, "colour_CIELAB": {"L*": 85, "a*": 2, "b*": 3, "C*": 4}, "sunlight_absorbed_by_an_opaque_piece_percent": 28, "daylight_through_a_10_nm_film_percent": 21, "width_of_hyperbolic_range_eV": 0.0, "absorption_of_a_small_sphere_in_water_um2_per_um3": {"400 to 700 nm": 15, "700 to 1350 nm": 3.2}, "mean_interband_ε2_from_800_to_2500_nm": 49}, "structure": {"cell": {"a": 2.726, "c": 10.705}, "sites": [["Ni", "2g", 0, 0, 0.1663], ["Pt", "1c", 0.5, 0.5, 0], ["Pt", "2h", 0.5, 0.5, 0.3295], ["Cu", "1b", 0, 0, 0.5]], "relaxed_in": "r²SCAN", "starting_structure": "a calculated one from the Alexandria database"}, "ground_state": {"method": "r²SCAN", "program": "dft", "energy_above_hull_meV_per_atom": 6, "magnetic_order": "ferromagnetic"}, "notes_on_the_results": {"notes": ["The free electrons' plasma energy is 6.45 eV (6.7 across c and 5.8 along c). The plasmon is given for light polarised across c, where the crystal conducts best. That polarisation's ε₁ first rises through zero at 7.63 eV, but with an ε₂ of 3.4 that is too damped to count as a plasmon. With such a loss a zero counts only if its width is under a fifth of its energy, and this one's width is 4.11 eV. That polarisation has no plasmon up to 24 eV.", "For light polarised across c, the ε₂ of the transitions between bands is already over 1 at 0.3 eV, the lowest energy that is looked at, so no onset is given.", "The absorption of a small sphere of it in water has no strong, clear peak between 0.5 and 5 eV, but rises to 101 μm² per μm³ by 5 eV. The sphere's plasmon needs ε₁ near −3.5 and a small ε₂.", "From 6.36 eV to 7.62 eV, ε₁ is negative for one polarisation and positive for another. But to count as hyperbolic it has to be larger in size than ε₂ in both, and no such range is 0.05 eV wide. Within that stretch it comes nearest at 6.80 eV, where ε is −0.80 + 4.7i across c and 0.63 + 4.0i along c."]}, "run_times": {"this_property": ["r²SCAN single point with independent-particle optics (6 atoms, 1,296 k-points, 324-point k-mesh for the optics, 110 bands, k·p interpolation between the k-points, spin-polarised): 1.9 min on 4 vCPUs (AMD EPYC)."]}}